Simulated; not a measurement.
{"title": "Selective deposition: the packing of a layer of toluidine [p-toluidine] on bare Mo(110)", "series": [{"series": "Selective deposition: a layer of toluidine [p-toluidine] on each surface", "what_changes": "the surface"}, {"series": "Selective deposition: a layer of each inhibitor on bare Mo(110)", "what_changes": "the inhibitor"}], "layer": "a layer of C₇H₈N from toluidine, held by C–Mo and N–Mo bonds", "equation": "toluidine → C₇H₈N* + ½ H₂", "notation": "A star marks what is bound to the surface.", "method": {"slab": "The slab was cut from the bulk crystal, with 4 atomic layers. The lowest 2 are held at the bulk's places. Its pattern was then repeated in a wider cell. For this record DFT relaxed all but the 44 held atoms of the slab's 88 (Mo₈₈), in a periodic cell of 12.96 by 13.34 Å at 117° (1.54 nm²) that is 27.5 Å high.", "dft": "Plane-wave PAW DFT, with a cutoff of 510 eV (around which the plane waves fade out), a 2×2 mesh of k-points shifted from Γ by 0.5 and 0.5 of a step, Gaussian smearing of 0.2 eV and a dipole correction. Each gas is one molecule in a box, at the same cutoff. Structures were converged on r²SCAN+rVV10's own forces, nearly always to 0.04 eV/Å, and to 0.1 unless a doubt says otherwise, by our optimiser, in which a learned potential only chooses the next point. Each energy is then a single point with a search for lower electronic states, magnetic ones included. The values in optB88-vdW, rev-vdW-DF2 and RPBE are such single points on r²SCAN+rVV10's structures, and not those methods' own minima or saddles. RPBE has no dispersion term, so can put a state that dispersion binds, as it does a large adsorbed molecule, far too high.", "form": "Its form is the product of a first reaction on the clean face: scission of one of its C–H bonds. Our rule on r²SCAN+rVV10's rates picked it as the likeliest to last, of the forms that were calculated. The hydrogen that it leaves on the face is taken to go as H₂, with no barrier calculated. The fragment may well go on to lose more, which this layer leaves out.", "search": "Molecules were added one at a time, from 405 starts in all, which the potential PET-MAD (PET-MAD-S 1.6, learned from r²SCAN without spin), with D3(BJ) added, relaxed and ranked. The molecules could change their sites, and evenly spaced starts were tried too. The best were also annealed from 450 K with a second learned potential. At each listed coverage DFT took a few steps from the best few of each search, and relaxed the lowest. A lower packing may exist."}, "known_errors": ["This method's transition states missed our check against measurements: r²SCAN+rVV10 put 18 of 19, mostly of small molecules on silicon and metals, lower against the gas than experiments do, and was off by 0.38 eV on average (76% of their mean size, or 3.7 decades in a rate at 250 °C), and rev-vdW-DF2 by 0.30 eV (59%). A second check judged r²SCAN+rVV10's mean errors by pass marks that we fixed beforehand. Its measurements are mostly of small molecules, and its desorptions mostly of weakly bound ones, near 200 K. The 55 free-energy barriers to desorption from metals were 22% off, mostly too high, which passes, but is no better than guessing one value for all (rev-vdW-DF2 was 30% off, mostly too low, and misses). Without Au and Ag r²SCAN+rVV10's error is 32%, which would miss. The 31 on bare oxides and graphite were 18% off, which passes (rev-vdW-DF2 was 29% off, and misses). The 20 prefactors of desorption were 1.5 decades off, mostly too high, which only just passes, but is no better than guessing one value for all. The 16 free-energy barriers to a first reaction on metals were 26% off, mostly too low, which misses (rev-vdW-DF2 was 26% off, mostly too low, and misses). The 14 free-energy barriers to a layer's decomposition on metals were 51% off, mostly too high, which misses, and is no better than guessing one value for all (rev-vdW-DF2 was 50% off, and misses). The worst was four times too high, in a perfect layer that left its fragments no free site, and 3 more layers gave no value. The 10 chances that a precursor reacts at a collision were 4.2 decades off, too high in 8, which misses, and is no better than guessing one value for all (rev-vdW-DF2 was 4.0 decades off, too high in 8, and misses). About half of those references are our estimates from the dose that saturates a face, whereas the calculation is for its best site. The 12 chances that H₂ or CH₄ reacts at a collision with a metal were 1.6 decades off, too high in 12, which passes (rev-vdW-DF2 was 1.0 decades off, too high in 10, and passes). The 43 full layers' densities were 27% off, which misses. On metals the outcome was right for 42 of 43 molecules that react on heating, and 18 of 27 that leave whole, which misses. Another 5 of its slowest cases hadn't ended. No rate was checked for a precursor of Mo, Ru or Hf, on a native oxide, or for any precursor on a layer.", "Of 30 random early layers that were searched again, twice as hard and from another seed, 28 (nine on conductors) were compared in r²SCAN+rVV10, as the other two had since been given another form. The full layer's count changed in 10 (36%), by one molecule in seven and by two in three, so its density is rough. At the same coverage the mean energy of adding moved by 0.05 eV on average (4% of its mean size), either way. The first molecule's moved by over 0.1 eV in five, and by 0.69 eV (32%) at most.", "Every molecule takes one form, that of the first on the clean face, and counts only if it lies about as close to the face as that. Later reactions, such as further bonds to the face or cross-links, are left out, as are the barriers to adding each molecule. The cell holds a whole number of molecules, so the density comes in steps of 0.65 per nm². A real layer has disorder and gaps that so small a cell can't show.", "Energies are electronic ones, extrapolated to no smearing, with no zero-point, thermal or entropy terms and no spin–orbit coupling. They hold for this slab and coverage, and the slab's size wasn't varied for this case.", "These are calculated steps on ideal slabs, and no forecast of whether or where a film grows, even where the methods agree. A rule that we built on such steps called 22 of 50 published cases of selective deposition rightly (44%), where always saying “no selectivity” gets 25."], "coverages": {"about": "An energy of adding is the equation's, for each molecule that was added since the row before, and is negative where that is favourable. Heights are those of each molecule's top atom above the clean face's four highest heavy atoms. The hidden share and the widest opening (a circle's diameter) are of the molecules' van der Waals spheres, seen from straight above. The spacing is the mean distance to the nearest molecule's foot. Charges are Bader's, for each molecule's largest fragment. All but the energies are r²SCAN+rVV10's.", "in_order": [{"molecules": 0, "per_nm2": 0.0, "dipole_e_Å": 0.1, "work_function_eV": 4.76}, {"molecules": 1, "per_nm2": 0.7, "energy_of_adding_eV": {"r²SCAN+rVV10": -3.72, "rev-vdW-DF2": -3.39, "optB88-vdW": -3.1, "RPBE": -1.18}, "bonds_to_the_face": {"C–Mo": {"for_each_molecule": 11.0, "mean_Å": 2.45}, "N–Mo": {"for_each_molecule": 1.0, "mean_Å": 2.27}}, "heights_Å": [2.8], "spacing_Å": 13.0, "hidden_share": 0.3, "widest_opening_Å": 7.6, "charge_e": -1.23, "dipole_e_Å": 0.92, "work_function_eV": 3.8}, {"molecules": 2, "per_nm2": 1.3, "bonds_to_the_face": {"C–Mo": {"for_each_molecule": 11.0, "mean_Å": 2.45}, "N–Mo": {"for_each_molecule": 1.0, "mean_Å": 2.26}}, "heights_Å": [2.8, 2.9], "spacing_Å": 6.4, "hidden_share": 0.59, "widest_opening_Å": 5.0, "charge_e": -1.38, "dipole_e_Å": 1.51, "work_function_eV": 3.08}, {"molecules": 3, "per_nm2": 2.0, "is": "the full layer", "bonds_to_the_face": {"C–Mo": {"for_each_molecule": 11.0, "mean_Å": 2.43}, "N–Mo": {"for_each_molecule": 1.0, "mean_Å": 2.27}}, "heights_Å": [2.9, 3.0, 3.0], "spacing_Å": 6.9, "hidden_share": 0.86, "widest_opening_Å": 1.5, "charge_e": -1.54, "dipole_e_Å": 1.83, "work_function_eV": 2.69}, {"molecules": 4, "per_nm2": 2.6, "is": "one more than the full layer", "bonds_to_the_face": {"C–Mo": {"for_each_molecule": 8.2, "mean_Å": 2.42}, "N–Mo": {"for_each_molecule": 0.5, "mean_Å": 2.29}}, "heights_Å": [3.0, 3.0, 4.1, 7.3], "spacing_Å": 4.9, "hidden_share": 0.95, "widest_opening_Å": 0.8, "charge_e": -1.26, "dipole_e_Å": 1.86, "work_function_eV": 2.65}]}, "full_layer": {"criterion": "By our own criterion the layer is full once further molecules would each gain over 2.0 eV less than the first, on average. That is, roughly and within bounds of our own, how much more weakly a molecule could bind and still be taken up and stay at 200 °C.", "molecules": 3, "per_nm2": 2.0, "count_by_each_method_among_the_listed_coverages": {"r²SCAN+rVV10": 3, "rev-vdW-DF2": 3, "optB88-vdW": 3, "RPBE": 3}}, "values": [{"quantity": "the energy of adding the first molecule", "eV": {"r²SCAN+rVV10": -3.72, "rev-vdW-DF2": -3.39, "optB88-vdW": -3.1, "RPBE": -1.18}, "agreement": "The slab's 3 methods with dispersion agree on the sign, and span 0.62 eV, or 17% of r²SCAN+rVV10's value. RPBE, without dispersion, has the same sign as r²SCAN+rVV10."}, {"quantity": "the mean energy of adding a molecule, up to the full layer", "eV": {"r²SCAN+rVV10": -3.17, "rev-vdW-DF2": -2.86, "optB88-vdW": -2.6, "RPBE": -0.55}, "agreement": "The slab's 3 methods with dispersion agree on the sign, and span 0.57 eV, or 18% of r²SCAN+rVV10's value. RPBE, without dispersion, has the same sign as r²SCAN+rVV10."}], "notes": ["On a 3×3 mesh of k-points, r²SCAN+rVV10 moves the first molecule's energy by -0.01 eV (0%).", "On a 3×3 mesh of k-points, r²SCAN+rVV10 moves the full layer's mean energy by +0.01 eV (0%)."], "structure": {"about": "The full layer as r²SCAN+rVV10 relaxed it, in Å, without the hydrogens on carbon. The vacuum lies along +z.", "cell_in_the_plane": [[12.96, 0.0], [-6.1, 11.86]], "molecules": ["C -5.71 3.57 14.60; C -4.69 4.59 14.84; C -3.30 4.23 14.86; C -2.26 5.23 14.92; C -2.70 6.60 14.75; N -1.72 7.61 14.90; C -4.08 7.01 14.85; C -5.07 5.98 14.65; H -0.88 7.30 15.39; H -2.09 8.47 15.29", "C -0.37 -1.30 14.68; C 0.52 -0.17 14.85; C 1.95 -0.39 14.69; C 2.85 0.72 14.88; C 2.27 2.04 14.77; N 3.15 3.14 14.93; C 0.85 2.32 14.93; C -0.01 1.17 14.90; H 4.05 2.89 15.30; H 2.73 3.91 15.44", "C 1.38 12.01 14.67; C 1.79 10.61 14.83; C 0.85 9.54 14.79; C 1.28 8.14 14.86; C 2.71 7.89 14.67; N 3.16 6.53 14.92; C 3.69 8.93 14.81; C 3.19 10.28 14.55; H 2.46 6.02 15.46; H 4.04 6.52 15.43"], "atoms_of_the_face_that_they_are_bonded_to": "Mo 4.21 11.34 12.55; Mo 3.80 8.66 12.65; Mo 3.40 5.94 12.69; Mo 8.01 1.56 12.63; Mo 1.48 10.77 12.70; Mo 1.11 8.00 12.69; Mo 5.73 3.71 12.61; Mo -1.56 7.56 12.66; Mo -1.92 4.85 12.72; Mo 3.11 3.27 12.68; Mo 2.77 0.51 12.67; Mo 8.73 7.06 12.65; Mo 8.37 4.26 12.70; Mo 0.40 2.66 12.73; Mo -0.07 -0.03 12.72; Mo 6.46 9.17 12.61"}, "run_times": ["search for a layer's packing with the learned potential PET-MAD and D3(BJ), 4 runs (104 to 152 atoms): 325 to 710 s each on 32 vCPUs (AMD EPYC).", "r²SCAN+rVV10 relaxation, with the learned potential PET-MAD choosing the steps, 3 runs (88 to 120 atoms): 139 to 342 s each on 16 vCPUs (AMD EPYC).", "r²SCAN+rVV10 single point, with a search for lower electronic states, 7 runs (88 to 152 atoms): 793 to 1,483 s each on 16 vCPUs (AMD EPYC, Intel Xeon).", "anneals by molecular dynamics, and relaxations with a learned potential, and not DFT, 4 runs (104 to 152 atoms): 121 to 155 s each on one shared H100.", "r²SCAN+rVV10 start of a relaxation, with the learned potential PET-MAD choosing the steps, 20 runs (104 to 152 atoms): 148 to 1,118 s each on 16 vCPUs (AMD EPYC, Intel Xeon).", "r²SCAN+rVV10 relaxation of a molecule in the DFT code, with the learned potential PET-MAD choosing the steps, 2 runs (2 to 17 atoms): 13 to 72 s each on 8 vCPUs (AMD EPYC, Intel Xeon).", "r²SCAN+rVV10 single point of a molecule in the DFT code, with a search for lower electronic states, 2 runs (2 to 17 atoms): 14 to 167 s each on 8 vCPUs (AMD EPYC, Intel Xeon).", "search for a layer's weakest molecule with the learned potential PET-MAD and D3(BJ) (136 atoms): 48 s on 16 vCPUs (AMD EPYC).", "rev-vdW-DF2 single point, with a search for lower electronic states, 5 runs (88 to 152 atoms): 423 to 1,602 s each on 16 vCPUs (AMD EPYC, Intel Xeon).", "optB88-vdW single point, with a search for lower electronic states, 5 runs (88 to 152 atoms): 552 to 1,847 s each on 16 vCPUs (AMD EPYC, Intel Xeon).", "RPBE single point, with a search for lower electronic states, 5 runs (88 to 152 atoms): 435 to 1,714 s each on 16 vCPUs (AMD EPYC, Intel Xeon).", "rev-vdW-DF2 single point of a molecule in the DFT code, with a search for lower electronic states, 2 runs (2 to 17 atoms): 14 to 49 s each on 8 vCPUs (AMD EPYC, Intel Xeon).", "optB88-vdW single point of a molecule in the DFT code, with a search for lower electronic states, 2 runs (2 to 17 atoms): 14 to 47 s each on 8 vCPUs (AMD EPYC, Intel Xeon).", "RPBE single point of a molecule in the DFT code, with a search for lower electronic states, 2 runs (2 to 17 atoms): 7 to 27 s each on 8 vCPUs (AMD EPYC, Intel Xeon).", "r²SCAN+rVV10 single point, with a search for lower electronic states, 3 runs (88 to 136 atoms): 865 to 999 s each on 32 vCPUs (AMD EPYC)."]}